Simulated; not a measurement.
{"title": "On β-ZrF₄(100), one Zr atom takes 1 NH₃", "sort": "ligand addition", "process": "A model of a step in thermal atomic layer etching. Materials and reagents are varied systematically, so this pair needn't be a known or workable etch.", "surface": "β-ZrF₄(100). The reacting atom is one of the top Zr atoms, chosen for its low coordination. It starts with 6 F as neighbours, of which 1 F is terminal.", "notation": "Each energy is that of its equation's right side less the left, so it's negative where energy is released. What isn't in square brackets is a gas.", "series": [{"series": "On fluorides and fluorinated surfaces, a metal atom takes 1 NH₃", "what_changes": "the surface", "here": "β-ZrF₄(100)"}, {"series": "On surfaces of ZrF₄, a metal atom takes 1 NH₃", "what_changes": "the face or the site", "here": "β-ZrF₄(100)"}, {"series": "On β-ZrF₄(100), one Zr atom takes 1 of a neutral base", "what_changes": "the ligand", "here": "NH₃"}, {"series": "On β-ZrF₄(100), one Zr atom takes one NH₃ after another", "what_changes": "their number", "here": 1}], "method": {"slab": "The slab was cut from the crystal, at r²SCAN+rVV10's lattice, as a stoichiometric and nonpolar one whose ending the learned potential PET-MAD chose. Both its sides were relaxed in r²SCAN+rVV10 before its lowest atoms were held. For this record DFT relaxed all but the 54 held atoms of the slab's 160 (Zr₃₂F₁₂₈), in a periodic cell of 12.59 by 12.59 Å at 75° (1.54 nm²) that is 32.5 Å high.", "dft": "Plane-wave PAW DFT in our DFT code, with a cutoff of 570 eV (around which the plane waves fade out), the Γ point alone, Gaussian smearing of 0.02 eV and a dipole correction. Each gas is one molecule in a box, at the same cutoff. Structures were converged on r²SCAN+rVV10's own forces, to 0.03 eV/Å unless a doubt says otherwise, by our optimiser, in which a learned potential only chooses the next point. Each energy is then a single point with a search for lower electronic states, magnetic ones included. The values in HSE06-D3(BJ), rev-vdW-DF2, RPBE and ωB97M-V are such single points on r²SCAN+rVV10's structures, and not those methods' own minima or saddles. RPBE has no dispersion term, so can put a state that dispersion binds, as it does a large adsorbed molecule, far too high.", "search": "Each changed surface was searched with the potential PET-MAD-S 1.6, learned from r²SCAN without spin, with D3(BJ) added, in 144 to 480 relaxations from random starts, short hot dynamics, ligands placed anew and hops of anions. Only forms in which every ligand is whole and bonded to the reacting atom, and no other metal atom has moved by over 1.6 Å, were counted. Those counts include a deeper search, from new starts and with more moves of anions, for the surface without its Zr atom and 4 F. The vacancy was also searched without the limit on moves, which gained 0.1 eV at most. Molecules' shapes and spins were searched with the learned potential OrbMol-v2. DFT relaxed the lowest one or few of each, and its own lowest is given. A lower form may exist.", "crystal": "The bulk crystal is ZrF₄ in the space group C2/c, relaxed in r²SCAN+rVV10, with a 3×3×4 mesh of k-points."}, "known_errors": ["This sort of step hasn't been checked against measurements on surfaces.", "A search with twice the effort and another seed led DFT to a form of one of the changed surfaces over 0.1 eV lower in 11 of 46 repeated cases (by up to 1.33 eV). Those repeats were made without any deeper search. On halides, slabs with 1.5 to 2.1 times the atoms changed 12 cases' energies by 0.076 eV on average (2.1% of their mean size), and by at most 0.22. VASP, on the same structures and where it found the same total moments, changed 26 cases' energies by 0.035 eV on average (1.3% of their mean size), and by at most 0.18. A finer k-mesh changed 24 cases' energies by 0.007 eV on average (0.2% of their mean size), and by at most 0.08.", "With two or more ligands on the atom, one search alone can miss a far lower form. ", "Molecules and crystals passed our check of the changes between like cases, against measured or tabulated enthalpies, which include the vibrations that these energies lack. r²SCAN+rVV10's mean errors, with their shares of the enthalpies' mean size, were 0.17 eV (5%) for 19 sublimations of halides, 0.10 eV (9%) for 13 gaseous dimers and adducts, 0.31 eV (33%) for 9 gas reactions that each exchange two to four F for Cl (half of it from InF₃ alone) and 0.33 eV (35%) for 4 reactions that form gaseous acetylacetonates. In the first two groups its values mostly lie above the enthalpies. On r²SCAN+rVV10's structures the four shares were 4, 8, 50 and 52% in HSE06-D3(BJ); 11, 10, 39 and 46% in rev-vdW-DF2; 43, 42, 41 and 53% in RPBE; 4, 5, 35 and 24% in ωB97M-V.", "Energies are electronic ones, extrapolated to no smearing, with no zero-point, thermal or entropy terms and no spin–orbit coupling. They hold for this slab and coverage, and the slab's size wasn't varied for this case.", "These are differences between minima. No barrier was calculated, nor any decomposition of the ligands, and each gas is the one written molecule, though some would condense or form larger ones."], "values": [{"quantity": "energy to take up the last ligand", "definition": "[the starting surface] + NH₃ → [the surface with 1 NH₃ on its Zr atom]", "eV": {"r²SCAN+rVV10": -1.6, "HSE06-D3(BJ)": -1.52, "rev-vdW-DF2": -1.41, "RPBE": -0.78, "ωB97M-V": -1.59}, "agreement": "The 4 methods with dispersion agree on the sign, and span 0.19 eV, or 12% of r²SCAN+rVV10's value. RPBE, without dispersion, has the same sign as r²SCAN+rVV10."}, {"quantity": "energy for the atom to leave with its ligands", "definition": "[the surface with 1 NH₃ on its Zr atom] → [the surface without its Zr atom and 4 F] + ZrF₄(NH₃)", "eV": {"r²SCAN+rVV10": 3.99, "HSE06-D3(BJ)": 3.62, "rev-vdW-DF2": 3.03, "RPBE": 0.74, "ωB97M-V": 4.03}, "agreement": "The 4 methods with dispersion agree on the sign, and span 1.00 eV, or 25% of r²SCAN+rVV10's value. RPBE, without dispersion, has the same sign as r²SCAN+rVV10."}, {"quantity": "energy for the atom to leave as its plain halide", "definition": "[the starting surface] → [the surface without its Zr atom and 4 F] + ZrF₄", "eV": {"r²SCAN+rVV10": 3.45, "HSE06-D3(BJ)": 3.1, "rev-vdW-DF2": 2.56, "RPBE": 0.65, "ωB97M-V": 3.49}, "agreement": "The 4 methods with dispersion agree on the sign, and span 0.93 eV, or 27% of r²SCAN+rVV10's value. RPBE, without dispersion, has the same sign as r²SCAN+rVV10."}, {"quantity": "energy of the whole removal from this site", "definition": "[the starting surface] + NH₃ → [the surface without its Zr atom and 4 F] + ZrF₄(NH₃)", "eV": {"r²SCAN+rVV10": 2.39, "HSE06-D3(BJ)": 2.1, "rev-vdW-DF2": 1.63, "RPBE": -0.03, "ωB97M-V": 2.44}, "agreement": "The 4 methods with dispersion agree on the sign, and span 0.81 eV, or 34% of r²SCAN+rVV10's value."}, {"quantity": "energy of the whole removal from the bulk crystal", "definition": "[one Zr atom's share of the bulk crystal] + NH₃ → ZrF₄(NH₃)", "eV": {"r²SCAN+rVV10": 1.53, "HSE06-D3(BJ)": 1.29, "rev-vdW-DF2": 0.96, "RPBE": -0.31, "ωB97M-V": 1.57}, "agreement": "The 4 methods with dispersion agree on the sign, and span 0.61 eV, or 40% of r²SCAN+rVV10's value. RPBE, without dispersion, has the opposite sign to r²SCAN+rVV10."}], "states": {"about": "All of these are r²SCAN+rVV10's, unless a key names another method. An atom's number is its place in the cell, and a bonded neighbour is any atom within about 1.3 times the sum of the covalent radii. A slab's gap and edges are those of the whole thin slab at its k-points, surface states and underside included, so they aren't the material's own. Where a molecule has no bound empty level, its LUMO is a state of its box. The dipole is the whole cell's, and is positive where its positive end is on top. Numbers differ from state to state. Positions are those of the reacting atom, its ligands and their bonded neighbours, or of the atoms around a vacancy, with the vacuum along +z.", "each": [{"state": "the starting surface", "formula": "Zr₃₂F₁₂₈", "bonded_neighbours_Å": {"Zr25": "F143 1.87, F133 2.02, F110 2.03, F119 2.04, F124 2.05, F116 2.12"}, "bonds_that_tie_it_to_the_surface_Å": {"Zr25": [2.02, 2.03, 2.04, 2.05, 2.12]}, "bader_charges_e": {"Zr25": 2.88}, "gap_eV": {"r²SCAN+rVV10": 5.56, "HSE06-D3(BJ)": 7.06}, "band_edges_from_the_vacuum_eV": {"r²SCAN+rVV10": {"highest_filled": -10.82, "lowest_empty": -5.26}, "HSE06-D3(BJ)": {"highest_filled": -11.98, "lowest_empty": -4.92}}, "dipole_e_Å": 0.01, "positions_Å": "Zr25 15.18 11.83 17.91; F110 17.09 11.22 18.23; F116 15.98 12.85 16.23; F119 13.26 11.81 17.20; F124 15.23 10.32 16.52; F133 14.82 13.74 18.44; F143 14.66 11.03 19.52"}, {"state": "the surface with 1 NH₃ on its Zr atom", "formula": "Zr₃₂NH₃F₁₂₈", "other_starts_relaxed_by_dft_lie_higher_by_eV": [0.35], "bonded_neighbours_Å": {"Zr25": "F143 1.89, F133 2.07, F110 2.09, F119 2.09, F124 2.11, F116 2.11, N161 2.36"}, "bonds_that_tie_it_to_the_surface_Å": {"Zr25": [2.07, 2.09, 2.09, 2.11, 2.11]}, "ligands'_bonds_to_metal_atoms_Å": ["NH₃: N161–Zr25 2.36"], "rise_from_its_starting_place_Å": 0.04, "bader_charges_e": {"Zr25": 2.87, "N161": -1.16, "sum over the ligands": 0.14}, "gap_eV": {"r²SCAN+rVV10": 5.31, "HSE06-D3(BJ)": 6.61}, "band_edges_from_the_vacuum_eV": {"r²SCAN+rVV10": {"highest_filled": -10.12, "lowest_empty": -4.81}, "HSE06-D3(BJ)": {"highest_filled": -11.07, "lowest_empty": -4.46}}, "dipole_e_Å": 0.4, "positions_Å": "Zr25 15.20 11.89 17.95; F110 17.05 10.95 18.23; F116 16.09 12.91 16.32; F119 13.26 11.60 17.21; F124 15.30 10.38 16.48; F133 14.22 13.70 18.10; F143 14.63 11.08 19.55; N161 16.53 13.24 19.36; H162 16.45 12.83 20.28; H163 16.22 14.21 19.45; H164 17.52 13.24 19.15"}, {"state": "NH₃", "formula": "NH₃", "bader_charges_e": {"N1": -1.05}}, {"state": "the surface without its Zr atom and 4 F", "formula": "Zr₃₁F₁₂₄", "other_starts_relaxed_by_dft_lie_higher_by_eV": [0.0, 0.06, 0.11, 0.2], "bonded_neighbours_Å": {"F121": "Zr27 1.91", "F129": "Zr24 1.89", "F109": "Zr21 1.89", "Zr24": "F139 1.89, F129 1.89, F114 2.02, F115 2.12, F140 2.15, F120 2.17", "Zr21": "F109 1.89, F137 1.89, F138 2.05, F110 2.08, F112 2.13, F124 2.15", "Zr23": "F144 1.86, F111 2.04, F113 2.07, F116 2.07, F132 2.08, F123 2.09", "Zr26": "F89 2.03, F69 2.04, F120 2.05, F91 2.05, F67 2.09, F131 2.10, F128 2.11", "F116": "Zr23 2.07, Zr7 2.21"}, "gap_eV": {"r²SCAN+rVV10": 5.34, "HSE06-D3(BJ)": 6.87}, "dipole_e_Å": -0.05, "positions_Å": "Zr21 18.72 9.60 18.00; Zr23 11.12 11.19 16.97; Zr24 13.94 15.61 17.89; Zr26 16.74 14.57 15.05; F109 17.22 10.01 19.06; F116 12.07 10.85 15.17; F121 15.20 10.43 16.27; F129 13.27 13.93 18.42"}, {"state": "ZrF₄(NH₃)", "formula": "ZrNH₃F₄", "bonded_neighbours_Å": {"Zr1": "F3 1.91, F5 1.92, F4 1.92, F2 1.92, N6 2.46"}, "bader_charges_e": {"Zr1": 2.76, "F2": -0.71, "F3": -0.71, "F4": -0.71, "F5": -0.71, "N6": -1.13}, "homo_lumo_gap_eV": {"r²SCAN+rVV10": 7.52, "HSE06-D3(BJ)": 8.75}, "positions_Å": "Zr1 7.90 7.49 7.75; F2 9.20 6.27 7.05; F3 6.46 6.28 8.14; F4 8.23 8.21 9.50; F5 7.04 8.66 6.49; N6 9.74 9.04 7.25; H7 9.46 9.73 6.57; H8 10.54 8.55 6.88; H9 10.04 9.54 8.08"}, {"state": "ZrF₄", "formula": "ZrF₄", "bonded_neighbours_Å": {"Zr1": "F5 1.90, F3 1.90, F2 1.90, F4 1.90"}, "bader_charges_e": {"Zr1": 2.75, "F5": -0.69}}]}, "run_times": ["r²SCAN+rVV10 relaxation in our DFT code, with the learned potential PET-MAD choosing the steps, 13 runs (155 to 164 atoms): 52 to 735 s each on 16 vCPUs (AMD EPYC, Intel Xeon).", "r²SCAN+rVV10 single point in our DFT code, with a search for lower electronic states, 13 runs (155 to 164 atoms): 105 to 366 s each on 16 vCPUs (AMD EPYC, AMD EPYC 9755).", "search for low forms with the learned potential PET-MAD and D3(BJ), 3 runs (155 to 164 atoms): 1,735 to 3,396 s each on 16 vCPUs (Intel Xeon).", "search for low forms with the learned potential PET-MAD and D3(BJ), 3 runs (155 to 160 atoms): 2,904 to 3,748 s each on 32 vCPUs (AMD EPYC).", "rev-vdW-DF2 single point in our DFT code, with a search for lower electronic states, 4 runs (155 to 164 atoms): 51 to 108 s each on 16 vCPUs (AMD EPYC).", "RPBE single point in our DFT code, with a search for lower electronic states, 4 runs (155 to 164 atoms): 42 to 121 s each on 16 vCPUs (AMD EPYC, Intel Xeon).", "HSE06-D3(BJ) single point in our DFT code, with a search for lower electronic states, 2 runs (155 to 160 atoms): 21 to 23 s each on one H200.", "ωB97M-V single point in our DFT code, with a search for lower electronic states (160 atoms): 59 s on one H200.", "HSE06-D3(BJ) single point in our DFT code, with a search for lower electronic states (164 atoms): 682 s on 16 vCPUs (AMD EPYC).", "a run of our DFT code that needed more memory (164 atoms): 2,092 s on 16 vCPUs (AMD EPYC 9755).", "ωB97M-V single point in our DFT code, with a search for lower electronic states (164 atoms): 3,316 s on 32 vCPUs (AMD EPYC 9755).", "search for a molecule's low forms with the learned potential OrbMol-v2, 3 runs (5 to 9 atoms): 13 to 17 s each on 8 vCPUs (AMD EPYC, Intel Xeon).", "r²SCAN+rVV10 relaxation of a molecule in our DFT code, with the learned potential OrbMol-v2 choosing the steps, 3 runs (4 to 9 atoms): 15 to 38 s each on 16 vCPUs (AMD EPYC, Intel Xeon).", "r²SCAN+rVV10 single point of a molecule in our DFT code, with a search for lower electronic states, 3 runs (4 to 9 atoms): 36 to 86 s each on 8 vCPUs (AMD EPYC, Intel Xeon).", "rev-vdW-DF2 single point of a molecule in our DFT code, with a search for lower electronic states, 3 runs (4 to 9 atoms): 20 to 56 s each on 8 vCPUs (AMD EPYC, Intel Xeon).", "RPBE single point of a molecule in our DFT code, with a search for lower electronic states, 3 runs (4 to 9 atoms): 12 to 32 s each on 8 vCPUs (AMD EPYC, Intel Xeon).", "HSE06-D3(BJ) single point of a molecule in our DFT code, with a search for lower electronic states (4 atoms): 23 s on 8 vCPUs (AMD EPYC).", "ωB97M-V single point of a molecule in our DFT code, with a search for lower electronic states (4 atoms): 68 s on 8 vCPUs (AMD EPYC).", "HSE06-D3(BJ) single point in our DFT code, with a search for lower electronic states (155 atoms): 22 s on one H100.", "ωB97M-V single point in our DFT code, with a search for lower electronic states, 2 runs (155 atoms): 62 to 63 s each on one H100.", "HSE06-D3(BJ) single point of a molecule in our DFT code, with a search for lower electronic states (9 atoms): 56 s on 16 vCPUs (AMD EPYC 9755).", "ωB97M-V single point of a molecule in our DFT code, with a search for lower electronic states (9 atoms): 110 s on 16 vCPUs (Intel Xeon).", "HSE06-D3(BJ) single point of a molecule in our DFT code, with a search for lower electronic states (5 atoms): 12 s on one H200.", "ωB97M-V single point of a molecule in our DFT code, with a search for lower electronic states (5 atoms): 14 s on one H200.", "r²SCAN+rVV10 single point of the bulk crystal in our DFT code, with a search for lower electronic states (30 atoms): 18 s on 16 vCPUs (AMD EPYC).", "rev-vdW-DF2 single point of the bulk crystal in our DFT code, with a search for lower electronic states (30 atoms): 11 s on 16 vCPUs (AMD EPYC).", "RPBE single point of the bulk crystal in our DFT code, with a search for lower electronic states (30 atoms): 10 s on 16 vCPUs (AMD EPYC).", "HSE06-D3(BJ) single point of the bulk crystal in our DFT code, with a search for lower electronic states (30 atoms): 23 s on one H200.", "ωB97M-V single point of the bulk crystal in our DFT code, with a search for lower electronic states (30 atoms): 36 s on one H200."]}